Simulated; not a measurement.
{"material": "amorphous SiO₂/largely crystalline HfO₂ with an oxide layer of 50% Mg and 50% Th", "family": "dipole layers between amorphous silica and largely crystalline hafnia", "design": {"dopant": "Th", "codopant": "Mg", "share": 50}, "added_cations_1e14_per_cm2": {"Mg": 3.63, "Th": 3.63}, "method": "Learned potentials made this structure. NEP89 quenched the two films, and PET-MAD relaxed them, and then, with every mass set to 25 u, melted the middle of the stack at 5000 K, held it at 3200 K for 4.5 ps, cooled it to 1400 K in 9 ps and then to 100 K, and relaxed it. r²SCAN at 500 eV (PAW, Γ point, dipole correction) then relaxed it for up to 12 steps, towards 0.12 eV/Å. Atoms tagged 0 stayed where the potentials put them, and those tagged 2 moved as one body. The undoped stacks' and crystalline oxides' values were calculated beforehand in the DFT code, with the same PAW files. A threshold shift is the vacuum step of a blank, which is the same stack with a layer of HfO₂, less this stack's.", "check_against_measurements": "This method missed its check: for six elements, differences between mean shifts were 0.32 V off, where 0.25 was allowed and predicting no change gives 0.44. That supports a large change's direction, and not its size. The other quantities are unchecked. No measured shift was compared for Th.", "limits": "There is no silicon channel, gate metal or fixed charge, and the layer was put at the interface by hand. The potentials have no explicit long-range electrostatics. PET-MAD's energies favour large dipoles more than r²SCAN's do, so it probably exaggerates differences between layers. The slab's free faces can set its gap. The melt's height is fixed by an assumed volume for each oxide, which the added thickness mostly repeats.", "note": "This is one small glass. Its step scatters from glass to glass by 0.6 to 1.2 V, depending on the layer, so only the mean of many is a prediction. A state's shares are as the DFT code divides it among the atoms, and another division would give other shares.", "zero_of_the_shifts": "The blank only adds HfO₂ to HfO₂, which should shift nothing, yet its vacuum step lies 0.26 ± 0.05 V from that of the stack with no layer, for an unknown cause. So the zero of these shifts is unsure by about that much, and those from the blank were mostly more negative than the measured ones.", "threshold_shift_of_all_cells_V": {"mean": -0.279, "standard_error": 0.066, "cells": 128, "mean_from_the_stack_with_no_layer": -0.014}, "r2SCAN": {"vacuum_step_hafnia_less_silica_eV": -1.347, "slab_gap_eV": 4.176, "highest_filled_state_shares": {"O": 0.93, "Si": 0.02, "Hf": 0.0, "Th": 0.04, "Mg": 0.02}, "lowest_empty_state_shares": {"O": 0.4, "Si": 0.0, "Hf": 0.6, "Th": 0.0, "Mg": 0.0}, "threshold_shift_V": -0.272, "largest_force_left_eV_per_angstrom": 0.098, "dopants": {"Mg": {"effective_coordination_number": 4.03, "oxygen_bond_angstrom": 2.004, "share_of_its_oxygens_on_Si": 0.67, "share_of_its_oxygens_on_Hf": 0.27}, "Th": {"effective_coordination_number": 5.29, "oxygen_bond_angstrom": 2.318, "share_of_its_oxygens_on_Si": 0.57, "share_of_its_oxygens_on_Hf": 0.52}}, "Si_O_Si_bridges": 40, "oxygens_on_one_Si": 17, "O_O_bonds": 0}, "structure_from_the_learned_potentials": {"cell_angstrom": [10.5, 10.5, 29.0], "elements": "O O O O O O Si Si O Si Si O Si Si O O O Si O O O O O Si O Si O O O O O O Si O O Si Si Si O Si O O O O Si O O O Si O O Si Si Si O Si O O O Si O Si O O O Si O O O Si O O O Hf O Hf O O Hf O O O O O Hf Hf O O O O O O Hf O Hf O O O O Hf O O O O O O Hf Hf Hf Hf O O Hf O O O Hf Hf O O O Hf O O O Hf Hf Hf O Hf O O O Hf Hf O O Hf O O O O O Hf Th O O Mg Th O Th O Mg O Mg O O Mg O O O O O Th", "tags": "01001011010111000000111110000110010111011001010100001110001000111111111121122112221212221211211211112221111212112222212221212222212112111211211111111111111111111111", "positions_angstrom": [[6.141, 8.973, 7.433], [10.436, 5.17, 16.284], [9.391, 1.949, 9.193], [10.166, 5.298, 6.387], [0.711, 7.695, 9.99], [6.963, 2.756, 8.545], [8.303, 3.209, 9.383], [3.7, 4.843, 14.527], [1.742, 6.793, 5.615], [4.261, 8.527, 10.563], [8.683, 5.002, 6.993], [8.945, 0.449, 11.191], [7.782, 8.617, 13.534], [1.658, 1.405, 16.757], [5.403, 3.307, 6.588], [3.148, 7.397, 7.792], [1.824, 9.548, 8.116], [3.17, 6.574, 6.387], [3.683, 3.306, 8.565], [4.172, 9.455, 9.182], [5.084, 9.551, 11.536], [9.073, 9.451, 14.192], [3.412, 7.885, 19.927], [3.32, 3.84, 10.13], [5.365, 7.388, 10.187], [0.199, 6.823, 6.137], [8.494, 9.266, 6.709], [4.538, 7.1, 5.659], [6.724, 8.22, 5.138], [3.36, 2.545, 11.13], [8.534, 3.104, 17.792], [7.877, 6.436, 6.772], [0.592, 8.653, 8.703], [1.942, 4.644, 10.335], [10.077, 9.801, 9.186], [9.137, 0.458, 9.606], [2.624, 0.086, 14.244], [5.356, 10.45, 12.94], [7.638, 0.006, 8.947], [10.461, 8.915, 14.846], [3.399, 4.794, 16.153], [3.407, 5.007, 6.639], [8.854, 4.558, 8.566], [2.865, 0.894, 15.73], [5.357, 8.448, 6.076], [1.597, 8.094, 18.239], [4.016, 9.436, 6.418], [7.682, 7.082, 14.083], [8.147, 7.855, 5.927], [7.968, 3.675, 6.308], [6.979, 1.038, 6.6], [7.304, 10.127, 7.421], [3.456, 2.255, 12.71], [5.625, 5.763, 10.029], [8.583, 8.426, 18.42], [4.506, 4.257, 7.554], [0.11, 7.644, 7.539], [5.345, 5.358, 8.468], [7.076, 5.507, 10.578], [3.329, 9.028, 7.866], [9.567, 7.525, 5.159], [6.842, 2.643, 6.936], [8.021, 2.957, 10.994], [1.315, 9.658, 14.318], [3.004, 7.917, 11.279], [8.022, 1.61, 11.96], [7.908, 8.379, 11.921], [4.005, 9.828, 13.884], [9.916, 5.834, 12.433], [6.604, 4.3, 15.094], [3.299, 3.575, 13.632], [2.273, 1.23, 13.146], [10.38, 3.606, 23.86], [3.446, 9.207, 18.382], [10.496, 8.98, 16.446], [10.378, 10.296, 22.335], [5.128, 9.178, 22.048], [6.778, 5.324, 20.183], [5.224, 6.888, 19.853], [5.128, 6.456, 21.849], [5.129, 3.927, 22.039], [6.876, 3.607, 23.858], [5.138, 2.994, 18.037], [8.628, 9.182, 22.042], [5.154, 1.526, 19.702], [6.878, 5.045, 22.329], [10.38, 6.412, 23.8], [10.376, 1.163, 23.812], [6.938, 2.681, 19.79], [1.627, 9.177, 22.043], [0.256, 1.612, 16.047], [3.342, 5.314, 20.182], [1.627, 7.704, 23.432], [3.299, 0.087, 20.144], [3.466, 4.207, 18.411], [8.629, 3.932, 22.046], [10.469, 0.169, 20.165], [2.794, 6.101, 14.062], [3.48, 8.172, 16.505], [7.007, 9.692, 18.017], [5.136, 1.206, 21.851], [8.628, 6.459, 21.846], [3.375, 8.852, 23.862], [8.911, 0.388, 18.103], [5.327, 8.337, 18.283], [2.105, 2.669, 17.688], [6.844, 4.292, 18.434], [1.628, 2.458, 23.437], [8.588, 6.951, 19.848], [5.127, 7.706, 23.435], [10.426, 5.355, 20.116], [6.882, 7.877, 20.246], [10.38, 5.043, 22.329], [3.379, 6.41, 23.804], [1.632, 6.454, 21.846], [10.376, 8.854, 23.859], [3.378, 10.291, 22.334], [10.361, 9.332, 18.488], [6.877, 6.413, 23.803], [6.878, 8.855, 23.861], [8.629, 1.211, 21.851], [1.704, 1.513, 19.763], [1.63, 3.924, 22.042], [10.418, 7.922, 20.042], [3.379, 3.604, 23.859], [3.379, 5.042, 22.329], [8.627, 7.709, 23.431], [5.13, 2.459, 23.433], [3.381, 1.162, 23.804], [8.703, 1.61, 19.648], [1.624, 1.204, 21.854], [6.86, 0.182, 19.967], [6.693, 5.154, 16.487], [6.878, 10.297, 22.336], [10.171, 4.423, 18.191], [1.638, 0.254, 18.005], [8.551, 5.586, 18.357], [8.628, 2.458, 23.438], [4.782, 0.338, 18.068], [10.496, 2.689, 19.473], [6.882, 1.164, 23.811], [3.383, 2.687, 19.897], [6.188, 2.778, 15.381], [1.621, 6.716, 19.815], [8.496, 1.813, 15.626], [6.476, 9.585, 13.828], [4.816, 1.514, 13.163], [9.33, 5.802, 14.454], [1.362, 6.391, 11.638], [7.019, 8.513, 16.366], [1.682, 6.67, 16.164], [0.208, 7.348, 14.487], [6.974, 9.619, 10.789], [1.685, 5.375, 18.218], [8.133, 6.383, 11.879], [4.46, 4.864, 10.754], [5.027, 5.65, 18.232], [5.15, 1.566, 16.506], [8.554, 1.796, 13.436], [8.095, 4.243, 14.528], [6.889, 0.624, 16.59], [6.649, 0.744, 11.9], [5.337, 5.127, 14.357], [5.536, 7.189, 16.088]]}, "structure_after_r2SCAN": {"cell_angstrom": [10.5, 10.5, 29.0], "elements": "O O O O O O Si Si O Si Si O Si Si O O O Si O O O O O Si O Si O O O O O O Si O O Si Si Si O Si O O O O Si O O O Si O O Si Si Si O Si O O O Si O Si O O O Si O O O Si O O O Hf O Hf O O Hf O O O O O Hf Hf O O O O O O Hf O Hf O O O O Hf O O O O O O Hf Hf Hf Hf O O Hf O O O Hf Hf O O O Hf O O O Hf Hf Hf O Hf O O O Hf Hf O O Hf O O O O O Hf Th O O Mg Th O Th O Mg O Mg O O Mg O O O O O Th", "tags": "01001011010111000000111110000110010111011001010100001110001000111111111121122112221212221211211211112221111212112222212221212222212112111211211111111111111111111111", "positions_angstrom": [[6.141, 8.973, 7.433], [10.488, 5.436, 16.065], [9.391, 1.949, 9.193], [10.166, 5.298, 6.387], [0.718, 7.691, 9.972], [6.963, 2.756, 8.545], [8.302, 3.206, 9.375], [3.743, 5.052, 14.341], [1.742, 6.793, 5.615], [4.248, 8.551, 10.564], [8.683, 5.002, 6.993], [8.911, 0.449, 11.179], [7.744, 8.664, 13.412], [1.7, 1.715, 16.534], [5.403, 3.307, 6.588], [3.148, 7.397, 7.792], [1.824, 9.548, 8.116], [3.17, 6.574, 6.387], [3.683, 3.306, 8.565], [4.172, 9.455, 9.182], [5.049, 9.64, 11.484], [8.998, 9.569, 13.987], [3.454, 8.252, 19.684], [3.304, 3.851, 10.107], [5.373, 7.434, 10.181], [0.199, 6.823, 6.137], [8.494, 9.266, 6.709], [4.538, 7.1, 5.659], [6.724, 8.22, 5.138], [3.584, 2.582, 11.094], [8.58, 3.438, 17.603], [7.877, 6.436, 6.772], [0.592, 8.653, 8.703], [1.861, 4.508, 10.336], [10.077, 9.801, 9.186], [9.141, 0.458, 9.605], [2.575, 0.244, 14.085], [5.301, 10.472, 12.918], [7.638, 0.006, 8.947], [10.4, 9.098, 14.638], [3.491, 5.131, 15.965], [3.407, 5.007, 6.639], [8.854, 4.558, 8.566], [2.861, 1.077, 15.536], [5.357, 8.448, 6.076], [1.638, 8.433, 17.989], [4.016, 9.436, 6.418], [7.688, 7.154, 14.0], [8.147, 7.855, 5.927], [7.968, 3.675, 6.308], [6.979, 1.038, 6.6], [7.304, 10.127, 7.421], [3.544, 2.355, 12.676], [5.578, 5.807, 10.022], [8.667, 8.8, 18.257], [4.506, 4.257, 7.554], [0.11, 7.644, 7.539], [5.345, 5.358, 8.468], [7.006, 5.483, 10.594], [3.329, 9.028, 7.866], [9.567, 7.525, 5.159], [6.842, 2.643, 6.936], [7.985, 2.96, 10.971], [1.231, 9.88, 14.131], [2.997, 7.946, 11.28], [8.029, 1.632, 11.952], [7.841, 8.411, 11.81], [3.898, 9.882, 13.752], [9.907, 5.889, 12.336], [6.631, 4.56, 14.87], [3.372, 3.69, 13.578], [2.276, 1.396, 12.988], [10.426, 3.996, 23.615], [3.478, 9.54, 18.121], [10.471, 9.172, 16.235], [10.424, 10.686, 22.09], [5.175, 9.568, 21.802], [6.842, 5.706, 19.951], [5.267, 7.257, 19.597], [5.174, 6.846, 21.603], [5.175, 4.316, 21.793], [6.923, 3.997, 23.612], [5.2, 3.335, 17.819], [8.674, 9.571, 21.797], [5.204, 1.888, 19.454], [6.924, 5.435, 22.083], [10.427, 6.802, 23.555], [10.422, 1.553, 23.566], [6.987, 3.051, 19.568], [1.674, 9.566, 21.798], [0.301, 1.948, 15.837], [3.397, 5.687, 19.94], [1.674, 8.094, 23.186], [3.322, 0.438, 19.919], [3.533, 4.55, 18.17], [8.676, 4.321, 21.801], [10.494, 0.534, 19.933], [2.758, 6.229, 13.828], [3.516, 8.402, 16.268], [7.056, 9.963, 17.806], [5.182, 1.595, 21.606], [8.675, 6.849, 21.6], [3.422, 9.242, 23.617], [8.958, 0.747, 17.829], [5.346, 8.702, 18.012], [2.222, 2.978, 17.414], [6.887, 4.654, 18.206], [1.675, 2.847, 23.191], [8.642, 7.298, 19.606], [5.174, 8.095, 23.189], [10.468, 5.714, 19.883], [6.925, 8.254, 19.96], [10.427, 5.433, 22.083], [3.425, 6.8, 23.559], [1.679, 6.843, 21.601], [10.423, 9.244, 23.614], [3.424, 10.68, 22.088], [10.427, 9.676, 18.277], [6.924, 6.803, 23.558], [6.925, 9.244, 23.615], [8.676, 1.601, 21.606], [1.772, 1.865, 19.529], [1.676, 4.314, 21.797], [10.49, 8.272, 19.824], [3.426, 3.994, 23.614], [3.426, 5.432, 22.084], [8.674, 8.099, 23.185], [5.176, 2.849, 23.188], [3.427, 1.552, 23.558], [8.747, 1.957, 19.39], [1.671, 1.594, 21.608], [6.907, 0.551, 19.723], [6.727, 5.45, 16.232], [6.925, 10.686, 22.09], [10.222, 4.758, 17.98], [1.643, 0.587, 17.786], [8.602, 5.936, 18.109], [8.675, 2.848, 23.192], [4.742, 0.711, 17.849], [10.567, 3.036, 19.218], [6.929, 1.554, 23.566], [3.427, 3.054, 19.67], [6.185, 3.066, 15.203], [1.682, 7.072, 19.568], [8.522, 2.118, 15.53], [6.331, 9.457, 13.79], [4.832, 1.552, 13.245], [9.387, 5.936, 14.33], [1.39, 6.356, 11.585], [7.194, 8.693, 16.244], [1.715, 6.983, 15.935], [0.213, 7.547, 14.26], [6.917, 9.691, 10.732], [1.73, 5.71, 17.979], [8.132, 6.417, 11.783], [4.323, 5.016, 10.716], [5.104, 5.982, 18.009], [5.161, 1.847, 16.272], [8.654, 1.888, 13.373], [8.135, 4.407, 14.343], [6.867, 0.849, 16.348], [6.662, 0.748, 11.992], [5.364, 5.378, 14.1], [5.618, 7.517, 15.78]]}, "run_times": ["melt and quench of 2 cells with the learned potential PET-MAD, 64 runs (164 atoms): 2,047 to 6,307 s each on 4 vCPUs (AMD EPYC, Intel Xeon).", "r²SCAN relaxation, 128 runs (164 atoms): 174 to 1,179 s each on 16 vCPUs (AMD EPYC, Intel Xeon).", "HSE06 single point, 4 runs (164 atoms): 700 to 747 s each on 16 vCPUs (AMD EPYC)."]}